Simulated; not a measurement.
{"formula": "TiPd5Sb", "space_group": "P4/mmm", "property": "plasma frequency and Fermi velocity", "method": {"name": "r²SCAN", "program": "The DFT code and BoltzTraP2 26.3.1", "known_error": "In our tests on 28 metals, its plasma frequencies missed the measured ones by 13% in the median and were mostly too high, most of all in the magnets Fe and FeSn, at 1.7 and 2.6 times the measured."}, "notes": ["BoltzTraP2 interpolated the bands from 405 irreducible k-points. The sums over the Fermi surface are at 300 K, without spin–orbit coupling. The plasma frequency is Drude's, unscreened. All electrons are taken to have one mean free path λ, which isn't calculated. Correlations that make electrons heavier are left out."], "structure": {"cell": {"a": 3.953, "c": 7.493}, "sites": [["Ti", "1a", 0, 0, 0], ["Pd", "1c", 0.5, 0.5, 0], ["Pd", "4i", 0, 0.5, 0.2538], ["Sb", "1d", 0.5, 0.5, 0.5]], "relaxed_in": "r²SCAN", "starting_structure": "a calculated one from the Alexandria database"}, "values": {"plasma_frequency_eV": 2.29, "rms_fermi_velocity_1e5_m_per_s": 3.31, "resistivity_times_mean_free_path_1e-16_ohm_m2": 34.0, "lowest_plasma_frequency_eV": 1.82, "highest_plasma_frequency_eV": 2.49, "resistivity_times_mean_free_path_along_best_axis_1e-16_ohm_m2": 27.1, "resistivity_times_mean_free_path_along_worst_axis_1e-16_ohm_m2": 69.2}, "ground_state": {"method": "r²SCAN", "program": "dft", "energy_above_hull_meV_per_atom": 31, "magnetic_order": "none"}, "notes_on_the_results": {"notes": ["The plasma frequency is 2.49 eV in the ab plane and 1.82 along c, with a root mean square of 2.29. On their own k-mesh, these sums have 0.31 states per eV and atom at the Fermi level.", "The resistivity times λ is 27.1 × 10⁻¹⁶ Ω m² in the ab plane and 69.2 along c, with a harmonic mean of 34.0."]}, "run_times": {"this_property": ["r²SCAN single point with band energies, 2 runs (7 atoms, 384 k-points): 14 s (bands at 75 k-points) and 15 s (bands at 175 k-points) on 4 vCPUs (AMD EPYC).", "r²SCAN single point with band energies, 3 runs (7 atoms, 384 k-points): from 8 s (bands at 405 k-points) to 12 s (bands at 320 k-points) on 16 vCPUs, summing to 31 s.", "BoltzTraP2, band interpolation and Boltzmann transport, 3 runs (7 atoms, 5 bands): from 4 s (75 irreducible k-points) to 5 s (405 irreducible k-points) on 4 vCPUs (AMD EPYC), summing to 13 s.", "Together these used 11 vCPU-minutes."]}}